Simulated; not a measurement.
{"series": "On HfF₄(100) with one added HfF₄ unit, one Hf atom takes one C₂H₅ after another", "what_changes": "their number", "about": "These values are gathered from the members' own records, and the series may have further members that aren't given here. A pair of members is compared in the methods that have both. The methods disagree on it if two put it in opposite orders, each by more than any stated margin, and it's otherwise too close to tell if one is within that margin. Signs are counted likewise. A percentage is null where the mean size is within the margin. Agreement between methods doesn't show that they're right.", "quantities": [{"quantity": "the energy to take up the last ligand from its acid, in eV", "methods_and_checks": ["A model of a step in thermal atomic layer etching. Materials and reagents are varied systematically, so this pair needn't be a known or workable etch. Each value is the energy of its equation's right side less the left, so a large positive one is a very unfavourable step. What isn't in square brackets is a gas. Each gas is the one written molecule, though some would condense or form dimers, as those of Al and Ga do strongly. Plane-wave PAW DFT, with no zero-point terms. Learned potentials proposed the structures, r²SCAN+rVV10 converged them, and any other method is a single point on those. RPBE has no dispersion term, so can put a state that dispersion binds, as it does a large adsorbed molecule, far too high. This sort missed our check against the temperatures at which chlorosilanes and TiCl₄ begin to etch fluoride powders, which tests only an order. Over 17 cases, the energy of an atom's whole removal from one flat face in r²SCAN+rVV10 put 28 of 38 like pairs (74%) in the measured order, where the mark was 75% and chance gives 50%. Those cases rest on seven slabs, and no other ligand or sort of surface was tested. With two or more ligands on the atom, one search alone can miss a far lower form. "], "members": [{"member": "1", "note": "[surface] + C₂H₆ → [Hf with 1 C₂H₅] + HF. It starts from a rebuilt surface, 0.09 eV below the prepared one in r²SCAN+rVV10, in which the Hf atom has 6 F as neighbours. HSE06-D3(BJ), rev-vdW-DF2 and above all RPBE put the prepared surface below the rebuilt one, which shifts their values wherever only one side is rebuilt.", "r²SCAN+rVV10": 2.26, "HSE06-D3(BJ)": 1.96, "rev-vdW-DF2": 2.03, "ωB97M-V": 2.26}, {"member": "2", "note": "[Hf with 1 C₂H₅] + C₂H₆ → [Hf with 2 C₂H₅] + HF. It starts from a rebuilt surface, 0.09 eV below the prepared one in r²SCAN+rVV10, in which the Hf atom has 6 F as neighbours. HSE06-D3(BJ), rev-vdW-DF2 and above all RPBE put the prepared surface below the rebuilt one, which shifts their values wherever only one side is rebuilt. With 2 C₂H₅, a form with a ligand on a neighbouring atom may lie lower.", "r²SCAN+rVV10": 2.37, "HSE06-D3(BJ)": 2.27, "rev-vdW-DF2": 2.34, "RPBE": 2.69, "ωB97M-V": 2.3}, {"member": "3", "note": "[Hf with 2 C₂H₅] + C₂H₆ → [Hf with 3 C₂H₅] + HF. It starts from a rebuilt surface, 0.09 eV below the prepared one in r²SCAN+rVV10, in which the Hf atom has 6 F as neighbours. HSE06-D3(BJ), rev-vdW-DF2 and above all RPBE put the prepared surface below the rebuilt one, which shifts their values wherever only one side is rebuilt. With 2 C₂H₅, a form with a ligand on a neighbouring atom may lie lower. With 3 C₂H₅, a form with a ligand on a neighbouring atom may lie lower. With 3 C₂H₅, a ligand is mainly bonded to a neighbouring Hf atom.", "r²SCAN+rVV10": 2.69, "HSE06-D3(BJ)": 2.49, "rev-vdW-DF2": 2.58, "ωB97M-V": 2.66}, {"member": "4", "note": "[Hf with 3 C₂H₅] + C₂H₆ → [Hf with 4 C₂H₅] + HF. It starts from a rebuilt surface, 0.09 eV below the prepared one in r²SCAN+rVV10, in which the Hf atom has 6 F as neighbours. HSE06-D3(BJ), rev-vdW-DF2 and above all RPBE put the prepared surface below the rebuilt one, which shifts their values wherever only one side is rebuilt. With 3 C₂H₅, a form with a ligand on a neighbouring atom may lie lower. With 3 C₂H₅, a ligand is mainly bonded to a neighbouring Hf atom. With 4 C₂H₅, a form with a ligand on a neighbouring atom may lie lower. With 4 C₂H₅, the Hf atom has moved 2.1 Å from its place in the rebuilt surface. With 4 C₂H₅, a ligand is mainly bonded to a neighbouring Hf atom.", "r²SCAN+rVV10": 3.15, "HSE06-D3(BJ)": 2.98, "rev-vdW-DF2": 3.02, "RPBE": 3.21, "ωB97M-V": 3.11}]}, {"quantity": "the energy for the atom to leave with its ligands, in eV", "methods_and_checks": ["A model of a step in thermal atomic layer etching. Materials and reagents are varied systematically, so this pair needn't be a known or workable etch. Each value is the energy of its equation's right side less the left, so a large positive one is a very unfavourable step. What isn't in square brackets is a gas. Each gas is the one written molecule, though some would condense or form dimers, as those of Al and Ga do strongly. Plane-wave PAW DFT, with no zero-point terms. Learned potentials proposed the structures, r²SCAN+rVV10 converged them, and any other method is a single point on those. RPBE has no dispersion term, so can put a state that dispersion binds, as it does a large adsorbed molecule, far too high. This sort missed our check against the temperatures at which chlorosilanes and TiCl₄ begin to etch fluoride powders, which tests only an order. Over 17 cases, the energy of an atom's whole removal from one flat face in r²SCAN+rVV10 put 28 of 38 like pairs (74%) in the measured order, where the mark was 75% and chance gives 50%. Those cases rest on seven slabs, and no other ligand or sort of surface was tested. With two or more ligands on the atom, one search alone can miss a far lower form. "], "members": [{"member": "1", "note": "[Hf with 1 C₂H₅] → [vacancy] + HfF₃(C₂H₅). It starts from a rebuilt surface, 0.09 eV below the prepared one in r²SCAN+rVV10, in which the Hf atom has 6 F as neighbours. HSE06-D3(BJ), rev-vdW-DF2 and above all RPBE put the prepared surface below the rebuilt one, which shifts their values wherever only one side is rebuilt.", "r²SCAN+rVV10": 2.3, "HSE06-D3(BJ)": 1.88, "rev-vdW-DF2": 1.5, "RPBE": -0.22, "ωB97M-V": 2.31}, {"member": "2", "note": "[Hf with 2 C₂H₅] → [vacancy] + HfF₂(C₂H₅)₂. It starts from a rebuilt surface, 0.09 eV below the prepared one in r²SCAN+rVV10, in which the Hf atom has 6 F as neighbours. HSE06-D3(BJ), rev-vdW-DF2 and above all RPBE put the prepared surface below the rebuilt one, which shifts their values wherever only one side is rebuilt. With 2 C₂H₅, a form with a ligand on a neighbouring atom may lie lower.", "r²SCAN+rVV10": 2.43, "HSE06-D3(BJ)": 2.0, "rev-vdW-DF2": 1.61, "RPBE": -0.4, "ωB97M-V": 2.46}, {"member": "3", "note": "[Hf with 3 C₂H₅] → [vacancy] + HfF(C₂H₅)₃. It starts from a rebuilt surface, 0.09 eV below the prepared one in r²SCAN+rVV10, in which the Hf atom has 6 F as neighbours. HSE06-D3(BJ), rev-vdW-DF2 and above all RPBE put the prepared surface below the rebuilt one, which shifts their values wherever only one side is rebuilt. With 3 C₂H₅, a form with a ligand on a neighbouring atom may lie lower. With 3 C₂H₅, a ligand is mainly bonded to a neighbouring Hf atom.", "r²SCAN+rVV10": 2.35, "HSE06-D3(BJ)": 2.02, "rev-vdW-DF2": 1.59, "ωB97M-V": 2.37}, {"member": "4", "note": "[Hf with 4 C₂H₅] → [vacancy] + Hf(C₂H₅)₄. It starts from a rebuilt surface, 0.09 eV below the prepared one in r²SCAN+rVV10, in which the Hf atom has 6 F as neighbours. HSE06-D3(BJ), rev-vdW-DF2 and above all RPBE put the prepared surface below the rebuilt one, which shifts their values wherever only one side is rebuilt. With 4 C₂H₅, a form with a ligand on a neighbouring atom may lie lower. With 4 C₂H₅, the Hf atom has moved 2.1 Å from its place in the rebuilt surface. With 4 C₂H₅, a ligand is mainly bonded to a neighbouring Hf atom.", "r²SCAN+rVV10": 1.88, "HSE06-D3(BJ)": 1.59, "rev-vdW-DF2": 1.18, "ωB97M-V": 1.9}]}, {"quantity": "the energy of the whole removal from this site, in eV", "methods_and_checks": ["A model of a step in thermal atomic layer etching. Materials and reagents are varied systematically, so this pair needn't be a known or workable etch. Each value is the energy of its equation's right side less the left, so a large positive one is a very unfavourable step. What isn't in square brackets is a gas. Each gas is the one written molecule, though some would condense or form dimers, as those of Al and Ga do strongly. Plane-wave PAW DFT, with no zero-point terms. Learned potentials proposed the structures, r²SCAN+rVV10 converged them, and any other method is a single point on those. RPBE has no dispersion term, so can put a state that dispersion binds, as it does a large adsorbed molecule, far too high. This sort missed our check against the temperatures at which chlorosilanes and TiCl₄ begin to etch fluoride powders, which tests only an order. Over 17 cases, the energy of an atom's whole removal from one flat face in r²SCAN+rVV10 put 28 of 38 like pairs (74%) in the measured order, where the mark was 75% and chance gives 50%. Those cases rest on seven slabs, and no other ligand or sort of surface was tested. With two or more ligands on the atom, one search alone can miss a far lower form. "], "members": [{"member": "1", "note": "[surface] + C₂H₆ → [vacancy] + HfF₃(C₂H₅) + HF. It starts from a rebuilt surface, 0.09 eV below the prepared one in r²SCAN+rVV10, in which the Hf atom has 6 F as neighbours. HSE06-D3(BJ), rev-vdW-DF2 and above all RPBE put the prepared surface below the rebuilt one, which shifts their values wherever only one side is rebuilt.", "r²SCAN+rVV10": 4.56, "HSE06-D3(BJ)": 3.84, "rev-vdW-DF2": 3.54, "ωB97M-V": 4.57}, {"member": "2", "note": "[surface] + 2 C₂H₆ → [vacancy] + HfF₂(C₂H₅)₂ + 2 HF. It starts from a rebuilt surface, 0.09 eV below the prepared one in r²SCAN+rVV10, in which the Hf atom has 6 F as neighbours. HSE06-D3(BJ), rev-vdW-DF2 and above all RPBE put the prepared surface below the rebuilt one, which shifts their values wherever only one side is rebuilt.", "r²SCAN+rVV10": 7.07, "HSE06-D3(BJ)": 6.23, "rev-vdW-DF2": 5.98, "ωB97M-V": 7.01}, {"member": "3", "note": "[surface] + 3 C₂H₆ → [vacancy] + HfF(C₂H₅)₃ + 3 HF. It starts from a rebuilt surface, 0.09 eV below the prepared one in r²SCAN+rVV10, in which the Hf atom has 6 F as neighbours. HSE06-D3(BJ), rev-vdW-DF2 and above all RPBE put the prepared surface below the rebuilt one, which shifts their values wherever only one side is rebuilt.", "r²SCAN+rVV10": 9.68, "HSE06-D3(BJ)": 8.74, "rev-vdW-DF2": 8.55, "RPBE": 6.69, "ωB97M-V": 9.58}, {"member": "4", "note": "[surface] + 4 C₂H₆ → [vacancy] + Hf(C₂H₅)₄ + 4 HF. It starts from a rebuilt surface, 0.09 eV below the prepared one in r²SCAN+rVV10, in which the Hf atom has 6 F as neighbours. HSE06-D3(BJ), rev-vdW-DF2 and above all RPBE put the prepared surface below the rebuilt one, which shifts their values wherever only one side is rebuilt.", "r²SCAN+rVV10": 12.36, "HSE06-D3(BJ)": 11.29, "rev-vdW-DF2": 11.16, "RPBE": 9.36, "ωB97M-V": 12.21}]}, {"quantity": "the energy of the whole removal from the bulk crystal, in eV", "methods_and_checks": ["A model of a step in thermal atomic layer etching. Materials and reagents are varied systematically, so this pair needn't be a known or workable etch. Each value is the energy of its equation's right side less the left, so a large positive one is a very unfavourable step. What isn't in square brackets is a gas. Each gas is the one written molecule, though some would condense or form dimers, as those of Al and Ga do strongly. Plane-wave PAW DFT, with no zero-point terms. Learned potentials proposed the structures, r²SCAN+rVV10 converged them, and any other method is a single point on those. RPBE has no dispersion term, so can put a state that dispersion binds, as it does a large adsorbed molecule, far too high. This sort missed our check against the temperatures at which chlorosilanes and TiCl₄ begin to etch fluoride powders, which tests only an order. Over 17 cases, the energy of an atom's whole removal from one flat face in r²SCAN+rVV10 put 28 of 38 like pairs (74%) in the measured order, where the mark was 75% and chance gives 50%. Those cases rest on seven slabs, and no other ligand or sort of surface was tested. With two or more ligands on the atom, one search alone can miss a far lower form. "], "members": [{"member": "1", "note": "[Hf's share of the crystal] + C₂H₆ → HfF₃(C₂H₅) + HF.", "r²SCAN+rVV10": 5.07, "HSE06-D3(BJ)": 4.61, "rev-vdW-DF2": 4.25, "RPBE": 2.8, "ωB97M-V": 5.07}, {"member": "2", "note": "[Hf's share of the crystal] + 2 C₂H₆ → HfF₂(C₂H₅)₂ + 2 HF.", "r²SCAN+rVV10": 7.58, "HSE06-D3(BJ)": 7.0, "rev-vdW-DF2": 6.69, "RPBE": 5.31, "ωB97M-V": 7.52}, {"member": "3", "note": "[Hf's share of the crystal] + 3 C₂H₆ → HfF(C₂H₅)₃ + 3 HF.", "r²SCAN+rVV10": 10.2, "HSE06-D3(BJ)": 9.52, "rev-vdW-DF2": 9.26, "RPBE": 7.96, "ωB97M-V": 10.09}, {"member": "4", "note": "[Hf's share of the crystal] + 4 C₂H₆ → Hf(C₂H₅)₄ + 4 HF.", "r²SCAN+rVV10": 12.88, "HSE06-D3(BJ)": 12.06, "rev-vdW-DF2": 11.87, "RPBE": 10.63, "ωB97M-V": 12.72}], "agreement": {"margin": 0.03, "all methods but RPBE": {"on_each_member's_sign": {"agree": 4, "disagree": 0}, "on_each_pair's_order": {"agree": 6, "disagree": 0}}, "all methods": {"on_each_member's_sign": {"agree": 4, "disagree": 0}, "on_each_pair's_order": {"agree": 6, "disagree": 0}}, "HSE06-D3(BJ) against r²SCAN+rVV10": {"on_each_member's_sign": {"agree": 4, "disagree": 0}, "on_each_pair's_order": {"agree": 6, "disagree": 0}, "mean_difference": -0.635, "mean_absolute_difference_as_percent_of_the_mean_size": 7.1, "mean_absolute_difference_in_changes_between_members_as_percent_of_their_mean_size": 4.5}, "rev-vdW-DF2 against r²SCAN+rVV10": {"on_each_member's_sign": {"agree": 4, "disagree": 0}, "on_each_pair's_order": {"agree": 6, "disagree": 0}, "mean_difference": -0.915, "mean_absolute_difference_as_percent_of_the_mean_size": 10.2, "mean_absolute_difference_in_changes_between_members_as_percent_of_their_mean_size": 2.4}, "ωB97M-V against r²SCAN+rVV10": {"on_each_member's_sign": {"agree": 4, "disagree": 0}, "on_each_pair's_order": {"agree": 6, "disagree": 0}, "mean_difference": -0.0825, "mean_absolute_difference_as_percent_of_the_mean_size": 0.9, "mean_absolute_difference_in_changes_between_members_as_percent_of_their_mean_size": 2.0}, "RPBE against r²SCAN+rVV10": {"on_each_member's_sign": {"agree": 4, "disagree": 0}, "on_each_pair's_order": {"agree": 6, "disagree": 0}, "mean_difference": -2.26, "mean_absolute_difference_as_percent_of_the_mean_size": 25.3, "mean_absolute_difference_in_changes_between_members_as_percent_of_their_mean_size": 0.4}}}, {"quantity": "the energy to take up the last ligand from another reagent, in eV", "methods_and_checks": ["A model of a step in thermal atomic layer etching. Materials and reagents are varied systematically, so this pair needn't be a known or workable etch. Each value is the energy of its equation's right side less the left, so a large positive one is a very unfavourable step. What isn't in square brackets is a gas. Each gas is the one written molecule, though some would condense or form dimers, as those of Al and Ga do strongly. Plane-wave PAW DFT, with no zero-point terms. Learned potentials proposed the structures, r²SCAN+rVV10 converged them, and any other method is a single point on those. RPBE has no dispersion term, so can put a state that dispersion binds, as it does a large adsorbed molecule, far too high. This sort missed our check against the temperatures at which chlorosilanes and TiCl₄ begin to etch fluoride powders, which tests only an order. Over 17 cases, the energy of an atom's whole removal from one flat face in r²SCAN+rVV10 put 28 of 38 like pairs (74%) in the measured order, where the mark was 75% and chance gives 50%. Those cases rest on seven slabs, and no other ligand or sort of surface was tested. With two or more ligands on the atom, one search alone can miss a far lower form. "], "members": [{"member": "1", "note": "[surface] + Zn(C₂H₅)₂ → [Hf with 1 C₂H₅] + ZnF(C₂H₅). It starts from a rebuilt surface, 0.09 eV below the prepared one in r²SCAN+rVV10, in which the Hf atom has 6 F as neighbours. HSE06-D3(BJ), rev-vdW-DF2 and above all RPBE put the prepared surface below the rebuilt one, which shifts their values wherever only one side is rebuilt.", "r²SCAN+rVV10": 0.94, "ωB97M-V": 0.99}, {"member": "2", "note": "[Hf with 1 C₂H₅] + Zn(C₂H₅)₂ → [Hf with 2 C₂H₅] + ZnF(C₂H₅). It starts from a rebuilt surface, 0.09 eV below the prepared one in r²SCAN+rVV10, in which the Hf atom has 6 F as neighbours. HSE06-D3(BJ), rev-vdW-DF2 and above all RPBE put the prepared surface below the rebuilt one, which shifts their values wherever only one side is rebuilt. With 2 C₂H₅, a form with a ligand on a neighbouring atom may lie lower.", "r²SCAN+rVV10": 1.05, "HSE06-D3(BJ)": 1.05, "rev-vdW-DF2": 1.08, "RPBE": 1.41, "ωB97M-V": 1.04}, {"member": "3", "note": "[Hf with 2 C₂H₅] + Zn(C₂H₅)₂ → [Hf with 3 C₂H₅] + ZnF(C₂H₅). It starts from a rebuilt surface, 0.09 eV below the prepared one in r²SCAN+rVV10, in which the Hf atom has 6 F as neighbours. HSE06-D3(BJ), rev-vdW-DF2 and above all RPBE put the prepared surface below the rebuilt one, which shifts their values wherever only one side is rebuilt. With 2 C₂H₅, a form with a ligand on a neighbouring atom may lie lower. With 3 C₂H₅, a form with a ligand on a neighbouring atom may lie lower. With 3 C₂H₅, a ligand is mainly bonded to a neighbouring Hf atom.", "r²SCAN+rVV10": 1.38, "HSE06-D3(BJ)": 1.27, "rev-vdW-DF2": 1.32, "ωB97M-V": 1.39}, {"member": "4", "note": "[Hf with 3 C₂H₅] + Zn(C₂H₅)₂ → [Hf with 4 C₂H₅] + ZnF(C₂H₅). It starts from a rebuilt surface, 0.09 eV below the prepared one in r²SCAN+rVV10, in which the Hf atom has 6 F as neighbours. HSE06-D3(BJ), rev-vdW-DF2 and above all RPBE put the prepared surface below the rebuilt one, which shifts their values wherever only one side is rebuilt. With 3 C₂H₅, a form with a ligand on a neighbouring atom may lie lower. With 3 C₂H₅, a ligand is mainly bonded to a neighbouring Hf atom. With 4 C₂H₅, a form with a ligand on a neighbouring atom may lie lower. With 4 C₂H₅, the Hf atom has moved 2.1 Å from its place in the rebuilt surface. With 4 C₂H₅, a ligand is mainly bonded to a neighbouring Hf atom.", "r²SCAN+rVV10": 1.83, "HSE06-D3(BJ)": 1.76, "ωB97M-V": 1.84}]}, {"quantity": "the energy of the whole removal from this site by that reagent, in eV", "methods_and_checks": ["A model of a step in thermal atomic layer etching. Materials and reagents are varied systematically, so this pair needn't be a known or workable etch. Each value is the energy of its equation's right side less the left, so a large positive one is a very unfavourable step. What isn't in square brackets is a gas. Each gas is the one written molecule, though some would condense or form dimers, as those of Al and Ga do strongly. Plane-wave PAW DFT, with no zero-point terms. Learned potentials proposed the structures, r²SCAN+rVV10 converged them, and any other method is a single point on those. RPBE has no dispersion term, so can put a state that dispersion binds, as it does a large adsorbed molecule, far too high. This sort missed our check against the temperatures at which chlorosilanes and TiCl₄ begin to etch fluoride powders, which tests only an order. Over 17 cases, the energy of an atom's whole removal from one flat face in r²SCAN+rVV10 put 28 of 38 like pairs (74%) in the measured order, where the mark was 75% and chance gives 50%. Those cases rest on seven slabs, and no other ligand or sort of surface was tested. With two or more ligands on the atom, one search alone can miss a far lower form. "], "members": [{"member": "1", "note": "[surface] + Zn(C₂H₅)₂ → [vacancy] + HfF₃(C₂H₅) + ZnF(C₂H₅). It starts from a rebuilt surface, 0.09 eV below the prepared one in r²SCAN+rVV10, in which the Hf atom has 6 F as neighbours. HSE06-D3(BJ), rev-vdW-DF2 and above all RPBE put the prepared surface below the rebuilt one, which shifts their values wherever only one side is rebuilt.", "r²SCAN+rVV10": 3.24, "HSE06-D3(BJ)": 2.62, "rev-vdW-DF2": 2.27, "ωB97M-V": 3.3}, {"member": "2", "note": "[surface] + 2 Zn(C₂H₅)₂ → [vacancy] + HfF₂(C₂H₅)₂ + 2 ZnF(C₂H₅). It starts from a rebuilt surface, 0.09 eV below the prepared one in r²SCAN+rVV10, in which the Hf atom has 6 F as neighbours. HSE06-D3(BJ), rev-vdW-DF2 and above all RPBE put the prepared surface below the rebuilt one, which shifts their values wherever only one side is rebuilt.", "r²SCAN+rVV10": 4.43, "HSE06-D3(BJ)": 3.79, "rev-vdW-DF2": 3.45, "ωB97M-V": 4.49}, {"member": "3", "note": "[surface] + 3 Zn(C₂H₅)₂ → [vacancy] + HfF(C₂H₅)₃ + 3 ZnF(C₂H₅). It starts from a rebuilt surface, 0.09 eV below the prepared one in r²SCAN+rVV10, in which the Hf atom has 6 F as neighbours. HSE06-D3(BJ), rev-vdW-DF2 and above all RPBE put the prepared surface below the rebuilt one, which shifts their values wherever only one side is rebuilt.", "r²SCAN+rVV10": 5.72, "HSE06-D3(BJ)": 5.09, "rev-vdW-DF2": 4.75, "ωB97M-V": 5.8}, {"member": "4", "note": "[surface] + 4 Zn(C₂H₅)₂ → [vacancy] + Hf(C₂H₅)₄ + 4 ZnF(C₂H₅). It starts from a rebuilt surface, 0.09 eV below the prepared one in r²SCAN+rVV10, in which the Hf atom has 6 F as neighbours. HSE06-D3(BJ), rev-vdW-DF2 and above all RPBE put the prepared surface below the rebuilt one, which shifts their values wherever only one side is rebuilt.", "r²SCAN+rVV10": 7.09, "HSE06-D3(BJ)": 6.42, "rev-vdW-DF2": 6.09, "ωB97M-V": 7.17}]}]}